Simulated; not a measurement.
{"formula": "C11H12ClNO4", "space_group": "P-1", "property": "spin–orbit splittings at the band edges", "method": {"name": "r²SCAN with spin–orbit coupling", "program": "dft", "known_error": "In our tests on 11 semiconductors with no atom heavier than tellurium, r²SCAN's split-off energies were typically 5% under the measured ones (in Carrier and Wei, arXiv:cond-mat/0403409), while its gaps are usually too narrow, and its spin splittings have had only one test against measurement (Sakano et al., arXiv:1205.3005)."}, "notes": ["The bands, and so the gap, were made self-consistent with spin–orbit coupling, with no atom moved.", "The crystal has an inversion, which with time reversal keeps every level twofold, so no band's spins are split.", "Coordinates of k are in the reciprocal axes of the conventional cell.", "The remaining notes are on the crystal's structure and ground state.", "In a crystal of molecules, the gap in r²SCAN+rVV10 was typically 35 to 45% narrower than by G₀W₀ in our tests."], "structure": {"cell": {"a": 6.962, "b": 9.346, "c": 9.554, "alpha": 95.98, "beta": 110.75, "gamma": 107.89}, "sites": [["C", "2i", 0.0174, 0.2004, 0.2618], ["C", "2i", 0.092, 0.3172, 0.1906], ["C", "2i", 0.1058, 0.9637, 0.8233], ["C", "2i", 0.1753, 0.3872, 0.4988], ["C", "2i", 0.2042, 0.4682, 0.2728], ["C", "2i", 0.2136, 0.419, 0.6568], ["C", "2i", 0.251, 0.5079, 0.4313], ["C", "2i", 0.3239, 0.5724, 0.7429], ["C", "2i", 0.3452, 0.6054, 0.9023], ["C", "2i", 0.3661, 0.6614, 0.5225], ["C", "2i", 0.3999, 0.6923, 0.6742], ["H", "2i", 0.0107, 0.8463, 0.5406], ["H", "2i", 0.0108, 0.9874, 0.1591], ["H", "2i", 0.053, 0.2851, 0.0687], ["H", "2i", 0.1659, 0.3483, 0.8216], ["H", "2i", 0.1855, 0.0324, 0.7602], ["H", "2i", 0.2274, 0.9718, 0.9368], ["H", "2i", 0.2294, 0.9343, 0.4128], ["H", "2i", 0.2562, 0.5587, 0.2168], ["H", "2i", 0.3573, 0.0257, 0.5846], ["H", "2i", 0.4226, 0.7524, 0.4686], ["H", "2i", 0.4219, 0.775, 0.07], ["H", "2i", 0.4845, 0.8103, 0.7439], ["O", "2i", 0.1377, 0.3012, 0.7139], ["O", "2i", 0.2103, 0.9826, 0.4997], ["O", "2i", 0.2678, 0.5036, 0.9615], ["O", "2i", 0.4476, 0.7527, 0.9745], ["N", "2i", 0.0596, 0.2393, 0.4107], ["Cl", "2i", 0.3305, 0.87, 0.22]], "relaxed_in": "r²SCAN+rVV10", "starting_structure": "a measured one from the Crystallography Open Database"}, "values": {"r²SCAN_gap_without_the_coupling_eV": 2.5, "r²SCAN_gap_with_the_coupling_eV": 2.5, "valence_top_at": "zone-boundary point k = (0.5, 0, 0)", "conduction_bottom_at": "near k = (−0.33, 0.25, 0.08)", "valence_spin_splitting_meV": 0, "valence_spin_splitting_coefficient_α_eV_Å": 0, "conduction_spin_splitting_meV": 0, "conduction_spin_splitting_coefficient_α_eV_Å": 0}, "ground_state": {"method": "r²SCAN+rVV10", "program": "dft", "energy_above_hull_meV_per_atom": 160, "magnetic_order": "none"}, "notes_on_the_results": {"notes": ["Without the coupling, neither edge is a threefold level that lies clear of the other bands, so no split-off energy is given."]}, "run_times": {"this_property": ["r²SCAN single point, 2 runs (58 atoms): 16 s (18 k-points) and 41 s (90 k-points) on 16 vCPUs (Intel Xeon).", "r²SCAN single point with band energies, 2 runs (58 atoms, 18 k-points): 27 s (bands at 39 k-points) and 43 s (bands at 94 k-points) on 16 vCPUs (Intel Xeon).", "r²SCAN+SOC single point with band energies (58 atoms, 18 k-points, with a search for the band edges over many further k-points): 25 s on 16 vCPUs (Intel Xeon).", "Together these used 41 vCPU-minutes."]}}